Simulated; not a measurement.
{"material": "amorphous SiO₂/largely crystalline HfO₂ with an oxide layer of Mg, at 3.6×10¹⁴ cations/cm²", "family": "thinner and thicker dipole layers between amorphous silica and largely crystalline hafnia", "design": {"dopant": "Mg", "codopant": null, "share": 50, "cations": 4}, "added_cations_1e14_per_cm2": {"Mg": 3.63}, "method": "Learned potentials made this structure. NEP89 quenched the two films, and PET-MAD relaxed them, and then, with every mass set to 25 u, melted the middle of the stack at 5000 K, held it at 3200 K for 4.5 ps, cooled it to 1400 K in 9 ps and then to 100 K, and relaxed it. r²SCAN at 500 eV (PAW, Γ point, dipole correction) then relaxed it for up to 12 steps, towards 0.12 eV/Å. Atoms tagged 0 stayed where the potentials put them, and those tagged 2 moved as one body. The undoped stacks' and crystalline oxides' values were calculated beforehand in the DFT code, with the same PAW files. A threshold shift is the vacuum step of a blank, which is the same stack with a layer of HfO₂, less this stack's. The blank's layer has as many cations as this one. What HSE06 adds to the blank is taken from a blank with eight. No cell was tested for whether bonds still join the silica to the hafnia.", "check_against_measurements": "At this dose the method failed its check. With La, Al and Y, mean shifts from the blank were 0.165 V off, where predicting no shift gives 0.166, though the three came out in the measured order. From the stack with no layer, which wasn't the check's zero, they were 0.05 V off. The measured values were interpolated or scaled from other doses, and the other elements and quantities are unchecked at this one. Measured with Mg alone, in other stacks: −0.2 V (Ritzenthaler et al., ICICDT 2015) and −0.5 V (Sato et al., VLSI Symposium 2008), both at unknown doses.", "limits": "There is no silicon channel, gate metal or fixed charge, and the layer was put at the interface by hand. The potentials have no explicit long-range electrostatics. PET-MAD's energies favour large dipoles more than r²SCAN's do, so it probably exaggerates differences between layers. The slab's free faces can set its gap. The melt's height is fixed by an assumed volume for each oxide, which the added thickness mostly repeats.", "note": "This is one small glass. Its step scatters from glass to glass by 0.6 to 1.2 V, depending on the layer, so only the mean of many is a prediction. A state's shares are as the DFT code divides it among the atoms, and another division would give other shares.", "zero_of_the_shifts": "The blank only adds HfO₂ to HfO₂, which should shift nothing, yet its vacuum step lies 0.21 ± 0.05 V from that of the stack with no layer, for an unknown cause. So the zero of these shifts is unsure by about that much, and those from the blank were mostly more negative than the measured ones.", "threshold_shift_of_all_cells_V": {"mean": -0.235, "standard_error": 0.078, "cells": 127, "mean_from_the_stack_with_no_layer": -0.021}, "r2SCAN": {"vacuum_step_hafnia_less_silica_eV": 0.591, "slab_gap_eV": 2.736, "highest_filled_state_shares": {"Si": 0.0, "O": 0.94, "Hf": 0.05, "Mg": 0.01}, "lowest_empty_state_shares": {"Si": 0.41, "O": 0.57, "Hf": 0.0, "Mg": 0.01}, "threshold_shift_V": -1.937, "largest_force_left_eV_per_angstrom": 0.103, "dopants": {"Mg": {"effective_coordination_number": 4.09, "oxygen_bond_angstrom": 1.996, "share_of_its_oxygens_on_Si": 0.47, "share_of_its_oxygens_on_Hf": 0.71}}, "Si_O_Si_bridges": 42, "oxygens_on_one_Si": 10, "O_O_bonds": 0}, "structure_from_the_learned_potentials": {"cell_angstrom": [10.5, 10.5, 27.0], "elements": "Si O Si O O Si Si O Si O O O O Si O Si O O O O Si O Si O O Si Si Si O O O O Si O O Si O O O Si O O O Si O Si O O O O O O O Si Si O O O O O O O Si Si Si O Si O O Si O O Hf Hf Hf Hf Hf O O O Hf Hf O Hf Hf O O O O O O Hf O O O O O O Hf Hf O Hf O O O O O O Hf O O O Hf O Hf O Hf Hf O O O O O Hf O Hf O O O O O Hf Hf O Hf Hf O O O O O O O O O Mg O O Mg Mg Mg O", "tags": "11110010100100000000010111100001010100101010001010110011000111111111001122212222211122112112121211111212111212122212112122121212122112212111212211111111", "positions_angstrom": [[7.271, 4.863, 8.979], [4.978, 3.574, 12.163], [2.091, 2.646, 13.51], [7.768, 10.385, 12.798], [0.617, 8.298, 5.734], [5.634, 7.336, 8.414], [4.293, 8.82, 12.632], [6.863, 6.361, 8.864], [7.358, 9.469, 11.488], [8.092, 10.269, 7.81], [0.619, 5.64, 5.869], [4.833, 7.567, 9.759], [3.835, 1.949, 5.243], [0.667, 4.243, 6.699], [4.625, 6.351, 7.588], [8.202, 0.136, 6.215], [4.425, 3.103, 7.485], [7.179, 9.641, 5.403], [0.771, 4.534, 8.298], [8.822, 2.155, 8.444], [4.677, 1.736, 8.323], [7.43, 4.186, 10.33], [8.435, 2.931, 7.077], [2.592, 8.679, 9.482], [8.19, 2.513, 12.639], [3.277, 7.452, 10.282], [4.502, 2.231, 11.397], [1.352, 7.004, 6.329], [7.817, 1.752, 6.092], [5.42, 7.312, 5.242], [9.778, 3.491, 6.377], [0.117, 8.771, 10.288], [3.579, 0.453, 5.886], [0.561, 3.0, 13.072], [2.006, 3.444, 6.267], [2.099, 0.348, 11.74], [9.753, 10.49, 5.735], [1.272, 7.04, 7.963], [0.877, 10.456, 12.622], [5.799, 8.831, 5.808], [2.854, 2.004, 12.041], [2.869, 7.014, 5.781], [3.037, 3.815, 14.141], [7.788, 0.97, 8.858], [6.238, 1.427, 8.647], [0.658, 9.84, 6.231], [9.261, 4.266, 14.362], [2.009, 0.063, 5.676], [10.124, 6.295, 9.997], [0.725, 9.852, 7.84], [7.731, 0.084, 10.26], [5.847, 1.317, 11.648], [3.978, 0.544, 7.464], [3.627, 3.347, 6.089], [9.855, 7.572, 11.121], [1.65, 0.417, 10.164], [5.976, 8.555, 7.401], [4.214, 4.76, 5.49], [7.401, 4.099, 7.6], [10.287, 7.049, 12.554], [8.28, 8.149, 11.196], [4.111, 2.079, 9.829], [9.526, 2.805, 13.727], [0.979, 5.956, 9.137], [7.001, 1.312, 12.856], [3.533, 10.134, 11.98], [1.216, 9.542, 9.385], [4.002, 8.642, 14.209], [4.566, 9.791, 5.325], [4.319, 6.324, 5.985], [5.846, 8.955, 11.976], [2.363, 6.099, 10.017], [6.974, 4.577, 20.226], [9.561, 2.824, 21.325], [4.311, 9.826, 21.318], [2.72, 4.569, 16.477], [9.563, 9.823, 21.322], [8.414, 1.077, 21.75], [5.565, 6.324, 19.742], [2.843, 6.326, 19.937], [1.727, 4.577, 20.229], [5.269, 6.225, 17.533], [6.787, 4.721, 18.106], [10.487, 2.812, 17.691], [9.56, 6.322, 21.324], [5.605, 4.579, 21.701], [9.504, 8.011, 17.915], [1.413, 4.668, 18.108], [0.355, 8.078, 21.691], [6.954, 9.817, 16.14], [4.076, 4.548, 18.03], [1.728, 8.077, 20.221], [6.711, 6.638, 16.095], [8.413, 4.577, 21.753], [3.643, 6.37, 16.138], [0.354, 4.572, 21.699], [6.699, 4.606, 13.947], [5.451, 4.546, 16.028], [3.113, 8.346, 16.143], [2.597, 1.136, 16.33], [6.389, 1.136, 18.115], [6.976, 8.071, 20.223], [4.381, 8.1, 17.69], [2.84, 2.828, 19.941], [4.015, 10.236, 16.562], [1.542, 9.83, 15.908], [7.283, 2.843, 16.277], [0.316, 2.819, 19.743], [5.676, 3.056, 17.603], [8.095, 6.322, 19.931], [6.841, 8.117, 18.146], [5.562, 2.834, 19.742], [6.978, 1.076, 20.223], [2.84, 9.827, 19.93], [0.17, 9.702, 17.517], [5.604, 1.078, 21.69], [5.146, 3.433, 14.425], [5.654, 9.777, 17.639], [8.414, 8.069, 21.75], [9.405, 4.455, 17.306], [8.09, 2.828, 19.936], [3.164, 8.08, 21.748], [1.57, 0.979, 18.086], [4.311, 2.828, 21.327], [1.556, 8.021, 17.79], [1.725, 1.076, 20.223], [9.53, 9.477, 15.796], [3.164, 1.075, 21.749], [9.494, 1.516, 14.667], [0.313, 9.828, 19.737], [5.605, 8.077, 21.694], [8.083, 8.136, 16.468], [7.708, 4.82, 15.842], [3.164, 4.58, 21.758], [4.312, 6.327, 21.327], [0.08, 6.238, 17.448], [5.563, 9.822, 19.734], [6.124, 1.673, 14.145], [9.54, 1.066, 17.526], [4.132, 2.498, 16.261], [0.32, 6.322, 19.744], [1.176, 5.842, 15.781], [0.354, 1.071, 21.697], [8.087, 9.824, 19.941], [3.505, 7.585, 11.866], [0.186, 10.398, 14.41], [2.207, 1.311, 14.374], [9.182, 6.514, 15.769], [10.354, 6.007, 14.234], [8.096, 0.987, 16.117], [6.973, 4.116, 12.151], [1.397, 2.898, 16.279]]}, "structure_after_r2SCAN": {"cell_angstrom": [10.5, 10.5, 27.0], "elements": "Si O Si O O Si Si O Si O O O O Si O Si O O O O Si O Si O O Si Si Si O O O O Si O O Si O O O Si O O O Si O Si O O O O O O O Si Si O O O O O O O Si Si Si O Si O O Si O O Hf Hf Hf Hf Hf O O O Hf Hf O Hf Hf O O O O O O Hf O O O O O O Hf Hf O Hf O O O O O O Hf O O O Hf O Hf O Hf Hf O O O O O Hf O Hf O O O O O Hf Hf O Hf Hf O O O O O O O O O Mg O O Mg Mg Mg O", "tags": "11110010100100000000010111100001010100101010001010110011000111111111001122212222211122112112121211111212111212122212112122121212122112212111212211111111", "positions_angstrom": [[7.399, 4.908, 8.959], [5.112, 3.825, 11.953], [2.161, 3.035, 13.311], [7.808, 10.611, 12.762], [0.617, 8.298, 5.734], [5.634, 7.336, 8.414], [4.323, 9.075, 12.549], [6.863, 6.361, 8.864], [7.403, 9.615, 11.508], [8.092, 10.269, 7.81], [0.619, 5.64, 5.869], [4.819, 7.586, 9.744], [3.835, 1.949, 5.243], [0.667, 4.243, 6.699], [4.625, 6.351, 7.588], [8.202, 0.136, 6.215], [4.425, 3.103, 7.485], [7.179, 9.641, 5.403], [0.771, 4.534, 8.298], [8.822, 2.155, 8.444], [4.677, 1.736, 8.323], [7.768, 4.267, 10.282], [8.435, 2.931, 7.077], [2.584, 8.736, 9.472], [8.276, 2.767, 12.518], [3.271, 7.531, 10.3], [4.6, 2.435, 11.312], [1.352, 7.004, 6.329], [7.817, 1.752, 6.092], [5.42, 7.312, 5.242], [9.778, 3.491, 6.377], [0.09, 8.952, 10.232], [3.579, 0.453, 5.886], [0.632, 3.376, 12.838], [2.006, 3.444, 6.267], [2.185, 0.622, 11.607], [9.753, 10.49, 5.735], [1.272, 7.04, 7.963], [0.948, 10.751, 12.472], [5.799, 8.831, 5.808], [2.934, 2.268, 11.909], [2.869, 7.014, 5.781], [3.157, 4.182, 13.873], [7.788, 0.97, 8.858], [6.238, 1.427, 8.647], [0.658, 9.84, 6.231], [9.33, 4.664, 14.134], [2.009, 0.063, 5.676], [10.123, 6.423, 9.954], [0.725, 9.852, 7.84], [7.789, 0.152, 10.254], [5.942, 1.52, 11.548], [3.978, 0.544, 7.464], [3.627, 3.347, 6.089], [9.882, 7.734, 11.056], [1.726, 0.575, 10.024], [5.976, 8.555, 7.401], [4.214, 4.76, 5.49], [7.401, 4.099, 7.6], [10.44, 7.275, 12.447], [8.307, 8.276, 11.227], [4.131, 2.153, 9.787], [9.616, 3.189, 13.552], [0.98, 5.981, 9.149], [7.088, 1.57, 12.762], [3.607, 10.374, 11.816], [1.25, 9.656, 9.373], [4.046, 9.036, 14.117], [4.566, 9.791, 5.325], [4.319, 6.324, 5.985], [5.881, 9.129, 11.911], [2.35, 6.168, 10.056], [7.112, 5.117, 19.996], [9.699, 3.364, 21.095], [4.449, 10.366, 21.088], [2.874, 5.07, 16.293], [9.701, 10.363, 21.092], [8.552, 1.617, 21.52], [5.702, 6.864, 19.512], [2.981, 6.866, 19.707], [1.865, 5.117, 19.999], [5.371, 6.756, 17.336], [6.906, 5.242, 17.828], [10.633, 3.31, 17.472], [9.698, 6.862, 21.094], [5.743, 5.119, 21.471], [9.606, 8.497, 17.7], [1.535, 5.177, 17.892], [0.492, 8.618, 21.461], [7.061, 10.309, 15.902], [4.193, 5.053, 17.873], [1.865, 8.617, 19.991], [6.779, 7.142, 15.855], [8.551, 5.117, 21.523], [3.71, 6.899, 16.027], [0.492, 5.112, 21.469], [6.768, 5.04, 13.75], [5.407, 5.077, 15.802], [3.17, 8.847, 16.069], [2.686, 1.63, 16.138], [6.545, 1.67, 17.857], [7.114, 8.611, 19.993], [4.507, 8.634, 17.54], [2.978, 3.368, 19.711], [4.112, 10.75, 16.384], [1.629, 10.33, 15.77], [7.245, 3.369, 15.957], [0.454, 3.359, 19.513], [5.746, 3.586, 17.408], [8.233, 6.862, 19.701], [6.968, 8.646, 17.911], [5.699, 3.374, 19.512], [7.115, 1.616, 19.993], [2.978, 10.367, 19.7], [0.235, 10.206, 17.329], [5.741, 1.618, 21.46], [5.27, 3.829, 14.282], [5.777, 10.305, 17.411], [8.552, 8.609, 21.52], [9.515, 4.923, 17.077], [8.228, 3.368, 19.706], [3.302, 8.62, 21.518], [1.671, 1.543, 17.873], [4.449, 3.368, 21.097], [1.666, 8.54, 17.629], [1.863, 1.616, 19.993], [9.644, 9.931, 15.598], [3.302, 1.615, 21.519], [9.612, 1.958, 14.556], [0.451, 10.368, 19.507], [5.742, 8.617, 21.464], [8.184, 8.624, 16.239], [7.777, 5.333, 15.634], [3.301, 5.12, 21.528], [4.45, 6.867, 21.097], [0.176, 6.717, 17.257], [5.701, 10.362, 19.504], [6.199, 2.023, 14.004], [9.636, 1.582, 17.323], [4.224, 2.972, 16.082], [0.458, 6.862, 19.514], [1.291, 6.335, 15.604], [0.492, 1.611, 21.467], [8.225, 10.364, 19.711], [3.52, 7.794, 11.863], [0.312, 10.86, 14.274], [2.196, 1.719, 14.203], [9.265, 6.966, 15.562], [10.481, 6.345, 14.118], [8.126, 1.53, 15.984], [7.111, 4.404, 12.036], [1.519, 3.422, 16.037]]}, "run_times": ["melt and quench of 2 cells with the learned potential PET-MAD, 64 runs (152 atoms): 2,771 to 5,399 s each on 4 vCPUs (AMD EPYC, Intel Xeon).", "r²SCAN relaxation, 128 runs (152 atoms): 72 to 537 s each on 16 vCPUs (AMD EPYC, Intel Xeon).", "HSE06 single point, 4 runs (152 atoms): 340 to 747 s each on 16 vCPUs (AMD EPYC, Intel Xeon)."]}